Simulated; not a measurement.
{"subject": "A step of wet etching: the Si–H bond of SiH(SiH₃)₂–H, attacked in water by F⁻, with 2 further water molecules", "context": "The cluster is a free molecule that stands for one site of silicon, with no lattice to hold it. The etchant is met in ammonium fluoride and buffered HF. Clusters and etchants are crossed systematically, so this needn't be a workable etch, and one step's rate isn't a film's etch rate.", "cluster_smiles": "[SiH3][SiH:1]([SiH3])[H:2]", "etchant_smiles": "[F-:3]", "numbered_atoms": "1 is the centre, 2 leaves it, and 3 or an atom like it attacks. Protons on N, O, S and halogens are free to move, so the names are of the starting forms.", "total_charge": -1, "method": {"search": "A learned potential (OrbMol-v2), with a correction for the solvent that we fitted to DFT, searched at random for the complexes, intermediates and saddles, with protons passing directly or by way of the other molecules. It kept only paths on which the named etchant breaks the named bond, though a water may bind the centre too, and which leave the cluster's other bonds whole. So an attack by another of the molecules, on another bond or on a capping group may be faster. Most of that search ran on a quicker network that we taught to copy the potential, which then refined the lowest. All structures are closed shells, so no path by way of radicals, or of the solid's own electrons and holes, was searched.", "structures_and_vibrations": "B3LYP-D4 in PySCF, in a C-PCM continuum of water with SMD's radii (but at least 2 Å for metals), then converged the lowest candidates, followed each saddle downhill to both its ends by relaxations in short steps, and gave the vibrations, by differences of its forces. Its basis is def2-SVP on H to F, and def2-TZVP on heavier atoms without the main groups' f functions, with diffuse functions on N, chalcogens and halogens. Every structure, vibration and energy here is from DFT or beyond. ", "energies": "Final energies are single points by PySCF, in the def2-TZVPD basis with density fitting, in SMD's continuum of water at 25 °C, with SMD18's radii for Br and I and at least 2 Å for each metal. Elements past Kr have def2's scalar-relativistic core potentials, and there is no other relativity, no spin–orbit coupling and no counterpoise correction. The second continuum is C-PCM, with 1.2 times the van der Waals radii (1.32 Å for H, and at least 2.4 Å for metals) and no surface tensions. The values in a vacuum are on the same structures. There most ions with two or more negative charges don't bind their last electrons, which only the basis holds in. CCSD(T) is a composite estimate of its basis limit in a vacuum, with ωB97M-V's solvation energy added: Hartree–Fock in quadruple zeta, MP2's correlation extrapolated from triple and quadruple zeta (both by PySCF), and Psi4's DLPNO-CCSD(T) less its local MP2 in triple zeta, with its normal cut-offs, but for a tight one on pairs and looser ones on triples. The bases are jun-cc-pV(n+d)Z for H, B to F and Al to Cl, cc-pwCVnZ for the d block, and aug-cc-pwCVnZ less its highest diffuse shell for the heavier p block, with core potentials from Cu on. The d block's outer cores and the heavier p block's d shells are correlated, and other cores are frozen. On 14 small reactions of ours, the local approximation was 0.014 eV (0.6% of their mean size) from canonical CCSD(T) on average, and at most 0.04 eV (3%), and bound every complex a little too weakly.", "charges_and_bond_orders": "Charges, Wiberg's bond orders (both in intrinsic atomic orbitals) and frontier levels are ωB97M-V's in SMD. Atoms are numbered by their lines in that point's own structure, and angles are in degrees.", "free_energies": "A free energy adds to each method's energy the zero-point and thermal terms of a rigid rotor and harmonic oscillator, with Grimme's free-rotor entropy for soft modes, at 1 mol/L. Each state is the lowest arrangement that was found for it, with no symmetry number or entropy of conformers, so values are for one bond. Changes of conformer and of hydrogen bonds, the moves of protons away from an intermediate's centre or within the reactants' and products' complexes, and a metal's uptake of water are all taken to be fast.", "barriers_and_rates": "The barrier is the largest rise in free energy along the path, from the separate reactants, their complex, or any intermediate that is reached before that rise's top. B3LYP-D4, with estimated thermal terms, judges which minima off the path are so reached. But where such a minimum seemed deep enough to raise the barrier, and its way in lay within about 30 kJ/mol of that top, ωB97M-V at 25 °C settles it for all methods. Every method's barrier is along the path that is lowest by ωB97M-V, which needn't be its own lowest. Rates are Eyring's, with no tunnelling or recrossing. The continuum is that of pure water at 25 °C at every temperature, which is a rough stand-in for a hot or concentrated bath, and its own entropy is counted in the energy. Bringing molecules together costs a gas's entropy here, so a barrier from the separate reactants probably grows too fast with temperature, by roughly 15 kJ/mol in 100 K, and these rates give no reliable activation energy."}, "known_errors": "These calculations missed their check against measurements, in every method. On 31 measured rates of molecules in water, ωB97M-V's barriers are 13 kJ/mol (17%) off on average, which is over a hundredfold in rate. It orders 49 of 53 clearly different pairs of molecules' rates rightly, but its differences are about as far off as the measured ones are large. Against 19 etch rates of Si, Ge and their compounds, each taken as one site's barrier, it's 27 kJ/mol (30%) off, and orders only 16 of 21 clear pairs rightly, so it doesn't predict selectivities. Its 22 activation energies are 30 kJ/mol (51%) too low on average. No molecule tested an oxidation, fluoride's attack on Si, or any bond of Si or Ge but Si–O, and nothing tested HfO₂, ZrO₂, a low-k film or any III–V compound but AlN. For Si–Si and Si–H bonds, ωB97M-V's barriers are 4 kJ/mol (5%) off on average against five etch rates of silicon, in baths with no oxidant. In our own tests, three new searches in place of the one, with an earlier and less thorough way of following them up, moved 102 barriers by 4 kJ/mol (6%) on average, 13 of them by over 10, and by at most 26. Converging and vibrating the structures again in a triple-zeta basis on every atom moved 21 smaller cases' barriers by 1.2 kJ/mol (1.4%) on average, and by at most 4. The forces leave out the grid's response. Adding it, on a finer grid, moved 34 structures' free energies by 0.3 kJ/mol on average (0.4% of a typical barrier), and by at most 3.", "separate_reactants": {"about": "The zero of every level is the cluster alone at 1 mol/L, and the etchant together with its waters at 1 mol/L, each in the continuum.", "cluster": {"centre": "Si2", "centre's_charge": 0.2, "centre's_neighbours": [{"atoms": "Si2–H7", "group": "H, which leaves", "length_ang": 1.489, "bond_order": 0.96, "charge": -0.11}, {"atoms": "Si2–Si1", "group": "SiH₃", "length_ang": 2.347, "bond_order": 1.01, "charge": 0.4, "angle_from_the_leaving_atom": 110}, {"atoms": "Si2–Si3", "group": "SiH₃", "length_ang": 2.348, "bond_order": 1.01, "charge": 0.4, "angle_from_the_leaving_atom": 110}, {"atoms": "Si2–H8", "group": "H", "length_ang": 1.489, "bond_order": 0.96, "charge": -0.11, "angle_from_the_leaving_atom": 108}], "highest_filled_eV": -9.796, "lowest_empty_eV": 1.121}, "etchant_with_its_waters": {"molecules": "F⁻ + 2 H₂O", "highest_filled_eV": -10.877, "imaginary_modes_counted_as_real_per_cm": ["32i"]}}, "mechanism": "associative: the centre takes a new group, and the bond breaks afterwards", "lowest_path_found": [{"point": "the reactants' complex", "molecules": "Si₃H₈ + F⁻ + 2 H₂O", "free_energy_at_25_C_kJ_per_mol": {"ωB97M-V": 26.1, "PBE0-D3(BJ)": 32.6, "r²SCAN-D4": 26.7, "LC-ωPBE-D3(BJ)": 31.5, "CCSD(T)": 31.1, "ωB97M-V in C-PCM": 29.9}, "energy_without_thermal_terms_by_ωB97M-V_kJ_per_mol": -26.0, "centre": "Si2", "centre's_charge": 0.22, "centre's_neighbours": [{"atoms": "Si2–H4", "group": "H, which leaves", "length_ang": 1.497, "bond_order": 0.93, "charge": -0.15}, {"atoms": "Si2–Si1", "group": "SiH₃", "length_ang": 2.341, "bond_order": 1.0, "charge": 0.42, "angle_from_the_leaving_atom": 109}, {"atoms": "Si2–Si3", "group": "SiH₃", "length_ang": 2.342, "bond_order": 1.0, "charge": 0.41, "angle_from_the_leaving_atom": 109}, {"atoms": "Si2–H11", "group": "H", "length_ang": 1.488, "bond_order": 0.96, "charge": -0.12, "angle_from_the_leaving_atom": 105}]}, {"point": "saddle 1", "what": "Between the two ends of its descents, Si2–F5 forms.", "unstable_mode_per_cm": "93i", "that_mode_mostly_changes": ["Si2–F5"], "free_energy_at_25_C_kJ_per_mol": {"ωB97M-V": 48.5, "PBE0-D3(BJ)": 53.9, "r²SCAN-D4": 49.8, "LC-ωPBE-D3(BJ)": 57.5, "CCSD(T)": 57.0, "ωB97M-V in C-PCM": 46.2}, "energy_without_thermal_terms_by_ωB97M-V_kJ_per_mol": -5.2, "centre": "Si2", "centre's_charge": 0.39, "centre's_neighbours": [{"atoms": "Si2–H4", "group": "H, which leaves", "length_ang": 1.486, "bond_order": 0.93, "charge": -0.15}, {"atoms": "Si2–Si1", "group": "SiH₃", "length_ang": 2.342, "bond_order": 0.98, "charge": 0.37, "angle_from_the_leaving_atom": 119}, {"atoms": "Si2–Si3", "group": "SiH₃", "length_ang": 2.403, "bond_order": 0.91, "charge": 0.26, "angle_from_the_leaving_atom": 98}, {"atoms": "Si2–F5", "group": "F", "length_ang": 2.15, "bond_order": 0.17, "charge": -0.72, "hydrogen_bonds_accepted": 1, "angle_from_the_leaving_atom": 82}, {"atoms": "Si2–H11", "group": "H", "length_ang": 1.487, "bond_order": 0.93, "charge": -0.15, "angle_from_the_leaving_atom": 116}]}, {"point": "intermediate 1", "what": "an adduct", "molecules": "Si₃H₈F⁻ + 2 H₂O", "free_energy_at_25_C_kJ_per_mol": {"ωB97M-V": 39.2, "PBE0-D3(BJ)": 46.1, "r²SCAN-D4": 40.4, "LC-ωPBE-D3(BJ)": 49.5, "CCSD(T)": 47.7, "ωB97M-V in C-PCM": 36.6}, "energy_without_thermal_terms_by_ωB97M-V_kJ_per_mol": -16.1, "centre": "Si2", "centre's_charge": 0.4, "centre's_neighbours": [{"atoms": "Si2–H4", "group": "H, which leaves", "length_ang": 1.569, "bond_order": 0.77, "charge": -0.28}, {"atoms": "Si2–Si1", "group": "SiH₃", "length_ang": 2.343, "bond_order": 0.98, "charge": 0.35, "angle_from_the_leaving_atom": 90}, {"atoms": "Si2–Si3", "group": "SiH₃", "length_ang": 2.344, "bond_order": 0.98, "charge": 0.35, "angle_from_the_leaving_atom": 90}, {"atoms": "Si2–F5", "group": "F", "length_ang": 1.931, "bond_order": 0.25, "charge": -0.69, "hydrogen_bonds_accepted": 1, "angle_from_the_leaving_atom": 178}, {"atoms": "Si2–H11", "group": "H", "length_ang": 1.493, "bond_order": 0.92, "charge": -0.16, "angle_from_the_leaving_atom": 93}]}, {"point": "saddle 2", "what": "Between the two ends of its descents, Si2–H4 breaks and H16 moves from O6 to H4.", "unstable_mode_per_cm": "183i", "that_mode_mostly_changes": ["O6–H16", "Si2–H4"], "free_energy_at_25_C_kJ_per_mol": {"ωB97M-V": 109.7, "PBE0-D3(BJ)": 108.2, "r²SCAN-D4": 97.3, "LC-ωPBE-D3(BJ)": 116.8, "CCSD(T)": 118.6, "ωB97M-V in C-PCM": 115.3}, "energy_without_thermal_terms_by_ωB97M-V_kJ_per_mol": 60.8, "centre": "Si2", "centre's_charge": 0.69, "centre's_neighbours": [{"atoms": "Si2–H4", "group": "H₂, which leaves", "length_ang": 2.264, "bond_order": 0.1, "charge": -0.19}, {"atoms": "Si2–Si1", "group": "SiH₃", "length_ang": 2.349, "bond_order": 0.97, "charge": 0.37, "angle_from_the_leaving_atom": 73}, {"atoms": "Si2–Si3", "group": "SiH₃", "length_ang": 2.35, "bond_order": 0.97, "charge": 0.37, "angle_from_the_leaving_atom": 73}, {"atoms": "Si2–F5", "group": "F", "length_ang": 1.669, "bond_order": 0.55, "charge": -0.62, "hydrogen_bonds_accepted": 0, "angle_from_the_leaving_atom": 176}, {"atoms": "Si2–H11", "group": "H", "length_ang": 1.482, "bond_order": 0.92, "charge": -0.14, "angle_from_the_leaving_atom": 81}], "other_changing_bonds": [{"atoms": "H4–H16", "length_ang": 0.88, "bond_order": 0.7}, {"atoms": "O6–H16", "length_ang": 1.561, "bond_order": 0.2}]}, {"point": "the products' complex", "molecules": "Si₃H₈OF⁻ + H₂ + H₂O", "free_energy_at_25_C_kJ_per_mol": {"ωB97M-V": -19.3, "PBE0-D3(BJ)": -0.9, "r²SCAN-D4": -15.0, "LC-ωPBE-D3(BJ)": -7.4, "CCSD(T)": -9.9, "ωB97M-V in C-PCM": -20.1}, "energy_without_thermal_terms_by_ωB97M-V_kJ_per_mol": -56.6, "centre": "Si2", "centre's_charge": 0.77, "centre's_neighbours": [{"atoms": "Si2–H4", "group": "H₂, which leaves", "length_ang": 3.662, "bond_order": 0, "charge": 0.01}, {"atoms": "Si2–Si1", "group": "SiH₃", "length_ang": 2.352, "bond_order": 0.94, "charge": 0.32}, {"atoms": "Si2–Si3", "group": "SiH₃", "length_ang": 2.351, "bond_order": 0.94, "charge": 0.32}, {"atoms": "Si2–F5", "group": "F", "length_ang": 1.995, "bond_order": 0.28, "charge": -0.68, "hydrogen_bonds_accepted": 1}, {"atoms": "Si2–O7", "group": "OH", "length_ang": 1.767, "bond_order": 0.57, "charge": -0.97, "hydrogen_bonds_accepted": 0}, {"atoms": "Si2–H11", "group": "H", "length_ang": 1.485, "bond_order": 0.91, "charge": -0.17}]}], "barrier": {"at_25_C_kJ_per_mol": {"ωB97M-V": 109.7, "PBE0-D3(BJ)": 108.2, "r²SCAN-D4": 97.3, "LC-ωPBE-D3(BJ)": 116.8, "CCSD(T)": 118.6, "ωB97M-V in C-PCM": 115.3}, "range_over_the_methods_kJ_per_mol": 21.3, "that_range_as_percent_of_ωB97M-V's_barrier": 19, "by_ωB97M-V_it_runs": "from the separate reactants to saddle 2", "its_parts_by_ωB97M-V_kJ_per_mol": {"energy_in_a_vacuum": 9.2, "the_continuum": 51.6, "zero_point_energy": 1.2, "thermal_enthalpy": 0.2, "minus_T_times_entropy": 47.5}, "the_same_rise_by_the_structures'_B3LYP-D4_kJ_per_mol": 122.1}, "rates": [{"celsius": 25, "barrier_by_ωB97M-V_kJ_per_mol": 109.7, "log10_of_the_rate_per_second_with_1_mol_per_L_of_etchant": {"ωB97M-V": -6.4, "PBE0-D3(BJ)": -6.2, "r²SCAN-D4": -4.3, "LC-ωPBE-D3(BJ)": -7.7, "CCSD(T)": -8.0, "ωB97M-V in C-PCM": -7.4}, "log10_of_the_dilute_rate_constant_from_the_separate_reactants_by_ωB97M-V_L_per_mol_s": -6.4}, {"celsius": 80, "barrier_by_ωB97M-V_kJ_per_mol": 118.5, "log10_of_the_rate_per_second_with_1_mol_per_L_of_etchant": {"ωB97M-V": -4.7, "PBE0-D3(BJ)": -4.4, "r²SCAN-D4": -2.8, "LC-ωPBE-D3(BJ)": -5.7, "CCSD(T)": -6.0, "ωB97M-V in C-PCM": -5.5}}], "net_reaction": {"about": "That bond's reaction with the neutral reagent, between separate molecules in the continuum with no explicit water, each at 1 mol/L but for water, which is pure. Against eight measured equilibria, ωB97M-V's net reactions are 28 kJ/mol (109%) too favourable for the four in which HF replaces a borate's OH, and 6 (47%) off on average for the rest. Against the NBS tables (Wagman et al., J. Phys. Chem. Ref. Data 11, Suppl. 2, 1982), ωB97M-V in SMD hydrates a lone HF 14 kJ/mol (43%) too weakly, and a water 4 kJ/mol (16%) too strongly, which by itself makes the side with HF too high.", "smiles": "F + [SiH3][SiH2][SiH3] >> F[SiH]([SiH3])[SiH3] + [H][H]", "free_energy_at_25_C_kJ_per_mol": {"ωB97M-V": -73.3, "PBE0-D3(BJ)": -63.7, "r²SCAN-D4": -78.0, "LC-ωPBE-D3(BJ)": -67.9, "CCSD(T)": -70.8, "ωB97M-V in C-PCM": -77.9}, "energy_without_thermal_terms_by_ωB97M-V_kJ_per_mol": -69.1}, "starts_in_the_search": 9263, "series": ["Si–H, with H or SiH₃ on the centre, in which what changes is the number of SiH₃ groups on the centre", "MH–H with two M′H₃ groups, in which what changes is the elements M and M′", "SiH(SiH₃)₂–H with each etchant"], "structures_ang": {"the separate cluster": ["Si 0.111 -1.782 0.814", "Si -0.860 0.305 0.353", "Si 0.521 1.559 -1.073", "H 0.327 -2.533 -0.451", "H 1.427 -1.596 1.481", "H -0.759 -2.597 1.703", "H -2.189 0.105 -0.289", "H -1.071 1.049 1.626", "H -0.070 2.893 -1.359", "H 0.709 0.839 -2.360", "H 1.854 1.757 -0.445"], "the reactants' complex": ["Si -2.262 -0.532 -0.204", "Si -0.933 1.391 -0.337", "Si 1.125 0.966 -1.372", "H -1.660 2.441 -1.117", "F 0.382 -0.744 0.928", "O 1.307 -2.858 -0.174", "O 1.413 0.642 2.813", "H -1.677 -1.661 -0.970", "H -3.608 -0.276 -0.803", "H -2.507 -0.960 1.197", "H -0.723 1.978 1.014", "H 2.269 1.094 -0.434", "H 1.371 1.939 -2.479", "H 1.153 -0.386 -1.989", "H 0.944 -2.021 0.247", "H 1.389 -2.639 -1.114", "H 1.012 1.519 2.728", "H 1.006 0.107 2.067"], "saddle 1": ["Si 1.692 -0.512 -0.111", "Si -0.238 0.166 -1.253", "Si 0.327 2.460 -1.693", "H -1.485 0.406 -0.482", "F -0.710 -1.888 -0.829", "O -1.783 -2.131 1.480", "O -1.093 0.141 2.866", "H 1.382 -0.973 1.270", "H 2.702 0.581 0.025", "H 2.375 -1.632 -0.817", "H -0.414 -0.289 -2.657", "H 1.581 2.616 -2.500", "H 0.580 3.250 -0.445", "H -0.709 3.246 -2.440", "H -1.353 -2.068 0.573", "H -1.401 -2.921 1.890", "H -1.318 -0.685 2.370", "H -0.136 0.234 2.753"], "intermediate 1": ["Si -1.116 1.720 -0.740", "Si 0.010 1.186 1.244", "Si 0.030 -1.045 1.960", "H -1.318 1.422 2.046", "F 1.667 0.937 0.285", "O -0.721 -1.919 -1.761", "O 1.811 -0.836 -1.630", "H -1.547 3.152 -0.722", "H -2.372 0.920 -0.840", "H -0.378 1.524 -2.021", "H 0.757 2.234 2.001", "H 1.062 -1.944 1.368", "H -1.296 -1.675 1.693", "H 0.220 -1.111 3.442", "H 0.184 -1.524 -1.728", "H -1.213 -1.351 -2.372", "H 2.431 -1.519 -1.334", "H 1.786 -0.172 -0.891"], "saddle 2": ["Si -1.212 0.097 -1.849", "Si -0.616 -1.208 0.011", "Si 1.476 -2.270 -0.129", "H 0.954 0.409 -0.202", "F -1.743 -2.437 0.066", "O 1.156 1.994 1.643", "O -1.269 2.907 1.426", "H -2.399 -0.483 -2.538", "H -0.093 0.153 -2.825", "H -1.553 1.484 -1.437", "H -0.832 -0.518 1.305", "H 1.317 -3.751 -0.127", "H 2.340 -1.898 1.021", "H 2.166 -1.883 -1.387", "H 1.221 1.401 2.408", "H 1.020 0.964 0.478", "H -1.611 2.507 0.614", "H -0.322 2.532 1.522"], "the products' complex": ["Si -1.141 1.258 -1.002", "Si -1.120 -0.563 0.485", "Si 0.979 -1.264 1.279", "H 1.228 2.129 1.290", "F -0.499 -1.526 -1.149", "O 1.514 -1.126 -2.794", "O -1.772 0.205 1.937", "H 0.211 1.505 -1.584", "H -2.055 1.019 -2.159", "H -1.574 2.549 -0.386", "H -2.237 -1.541 0.436", "H 1.117 -2.751 1.240", "H 1.270 -0.854 2.686", "H 2.089 -0.719 0.446", "H 0.763 -1.256 -2.161", "H 1.773 -0.201 -2.670", "H -1.243 0.943 2.273", "H 0.698 2.194 1.833"]}, "run_times": ["search by a learned potential (OrbMol-v2) plus a model of solvation, 3 runs (11 to 18 atoms): 21 to 827 s each on 16 vCPUs (AMD EPYC).", "convergence of saddles, with the descents to their ends, by B3LYP-D4 in C-PCM water, in PySCF, 2 runs (18 atoms): 288 to 634 s each on 4 vCPUs (AMD EPYC).", "relaxation of the lowest candidates by B3LYP-D4 in C-PCM water, in PySCF, 8 runs (2 to 18 atoms): 12 to 385 s each on 4 vCPUs (AMD EPYC, Intel Xeon).", "vibrations by B3LYP-D4 in C-PCM water, in PySCF, 5 runs (18 atoms): 140 to 220 s each on 16 vCPUs (AMD EPYC).", "vibrations by B3LYP-D4 in C-PCM water, in PySCF, 5 runs (2 to 11 atoms): 4 to 182 s each on 4 vCPUs (AMD EPYC).", "search by a learned potential (OrbMol-v2) plus a model of solvation, 3 runs (2 to 7 atoms): 11 to 398 s each on 4 vCPUs (AMD EPYC).", "def2-TZVPD single points in PySCF, in four functionals in SMD water, and in ωB97M-V also in C-PCM and a vacuum, 10 runs (2 to 18 atoms): 5 to 233 s each on 4 vCPUs (AMD EPYC)."]}